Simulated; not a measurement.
{"formula": "Ti6Sn2N", "space_group": "Fm-3m", "property": "Bader charges", "method": {"name": "r²SCAN, with Bader's analysis of the density", "program": "our DFT code", "known_error": "In our tests on over 100 crystals, our DFT code's and VASP's mean charges of an element differed by 0.01 e in the median, and by about 0.3 e at most, in perchlorates, where our DFT code's match a calculation with all the electrons."}, "notes": ["A Bader charge is not an oxidation state: in a salt it's usually smaller, and in an alloy it also counts how the atoms share the space.", "Our own script averages the atoms' charges, and gives any maximum of the density on a bond between two like atoms of a non-metal or metalloid to those atoms.", "Electrons between the atoms, as in an electride, count as an atom's unless the density has a maximum there.", "The values leave out spin–orbit coupling."], "caution": "The crystal's structure or ground state is in some doubt; see the notes after the results.", "structure": {"cell": {"a": 8.333}, "sites": [["Ti", "24e", 0.2544, 0, 0], ["Sn", "8c", 0.25, 0.25, 0.25], ["N", "4a", 0, 0, 0]], "relaxed_in": "r²SCAN", "starting_structure": "a calculated one from the Alexandria database"}, "values": {"mean_charges_e": {"Ti": 0.91, "Sn": -1.72, "N": -1.99}, "mean_basin_volumes_Å3": {"Ti": 12.7, "Sn": 28.3, "N": 12.1}}, "ground_state": {"method": "r²SCAN", "program": "our DFT code", "energy_above_hull_meV_per_atom": 55, "magnetic_order": "antiferromagnetic", "kind_of_order_is_decided_in_this_method": false}, "notes_on_the_results": {"notes": ["The remaining notes are on the crystal's structure and ground state.", "The crystal's relaxation began in space group I4/mmm with 9 atoms in the primitive cell, and ended within 0.03 Å of the higher symmetry of space group Fm-3m.", "The crystal lies 55 meV per atom above another structure of this formula, one from OQMD in space group P-3m1.", "The magnetic order is undecided, since the lowest states are too close to rank with confidence. Only some starts reach its moments, and DFT often gives such a metal moments that the real one lacks, so this one's may not be real.", "In its magnetic order, a distortion shifts atoms by up to 0.01 Å, which is averaged out in the structure that is given."]}, "run_times": {"this_property": ["Our DFT code, r²SCAN single point with Bader charges (18 atoms, 300 k-points, spin-polarised): 2.1 min on 16 vCPUs (Intel Xeon)."]}}